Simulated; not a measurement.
{"formula": "Cs2InAs", "space_group": "Amm2", "property": "spin–orbit splittings at the band edges", "method": {"name": "r²SCAN with spin–orbit coupling", "program": "dft", "known_error": "In our tests on 11 semiconductors with no atom heavier than tellurium, r²SCAN's split-off energies were typically 5% under the measured ones (in Carrier and Wei, arXiv:cond-mat/0403409), while its gaps are usually too narrow, and its spin splittings have had only one test against measurement (Sakano et al., arXiv:1205.3005)."}, "notes": ["The bands, and so the gap, were made self-consistent with spin–orbit coupling, with no atom moved.", "Coordinates of k are in the reciprocal axes of the conventional cell."], "caution": "The crystal's structure or ground state is in some doubt; see the notes after the results.", "values": {"r²SCAN_gap_without_the_coupling_eV": 0.42, "r²SCAN_gap_with_the_coupling_eV": 0.38, "valence_top_at": "near k = (0, 0.53, 0)", "conduction_bottom_at": "near k = (0.5, 0.48, 0.57)", "valence_spin_splitting_meV": 70, "conduction_spin_splitting_meV": 11, "conduction_spin_splitting_coefficient_α_eV_Å": 0.16}, "structure": {"cell": {"a": 4.306, "b": 5.7, "c": 13.902}, "sites": [["Cs", "2a", 0, 0, 0], ["Cs", "2b", 0.5, 0, 0.3058], ["In", "2a", 0, 0, 0.6968], ["As", "2b", 0.5, 0, 0.5796]], "relaxed_in": "r²SCAN+rVV10", "starting_structure": "a calculated one from the Alexandria database"}, "ground_state": {"method": "r²SCAN+rVV10", "program": "dft", "energy_above_hull_meV_per_atom": 85, "magnetic_order": "none"}, "notes_on_the_results": {"notes": ["Without the coupling, neither edge is a threefold level that lies clear of the other bands, so no split-off energy is given.", "Spins at the valence edge: the band's two branches lie 70 meV apart, with their spins along [1 0 0]. The edge is a valley away from the k-points at which time reversal makes them meet, so it has no linear coefficient. Of such points the band comes nearest to the edge at the zone-boundary point k = (0, 0.5, 0.5), 68 meV lower, near which its branches part by 2αk, with α of 0.30 eV Å along [0 3 2], 0.21 along [1 0 0], and next to nothing at right angles to both.", "Spins at the conduction edge: the band's two branches lie 11 meV apart. The edge lies 0.038 Å⁻¹ from the zone-boundary point k = (0.5, 0.5, 0.5), where time reversal makes them meet, and 3.1 meV lower than the band there. Near that point they part by 2αk, with a linear coefficient α of 0.16 eV Å roughly across [0 1 0] and next to nothing along it. The spins mix Rashba's pattern with Dresselhaus's. Their component along any one axis makes up at most 56% of their squared length, with each direction of k weighted by its splitting squared. Rashba's pattern makes up 47% of the spins' squared length, with the same weights.", "The remaining notes are on the crystal's structure and ground state.", "In r²SCAN+rVV10, a gap as narrow as this crystal's is often half the real one, or less."]}, "run_times": {"this_property": ["r²SCAN single point, 2 runs (4 atoms): 8 s (48 k-points) and 13 s (240 k-points) on 4 vCPUs (Intel Xeon).", "r²SCAN single point with band energies, 3 runs (4 atoms, 144 k-points): from 6 s (bands at 11 k-points) to 20 s (bands at 41 k-points) on 4 vCPUs, summing to 39 s.", "r²SCAN+SOC single point with band energies (4 atoms, 96 k-points, with a search for the band edges over many further k-points): 25 s on 16 vCPUs (Intel Xeon).", "Together these used 11 vCPU-minutes."]}}